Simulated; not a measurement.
{"formula": "AuSn2Bi", "space_group": "R3m", "property": "plasma frequency and Fermi velocity", "method": {"name": "r²SCAN+rVV10", "program": "The DFT code and BoltzTraP2 26.3.1", "known_error": "In our tests on 28 metals, its plasma frequencies missed the measured ones by 13% in the median and were mostly too high, most of all in the magnets Fe and FeSn, at 1.7 and 2.6 times the measured."}, "notes": ["BoltzTraP2 interpolated the bands from 1513 irreducible k-points. The sums over the Fermi surface are at 300 K, without spin–orbit coupling. The plasma frequency is Drude's, unscreened. All electrons are taken to have one mean free path λ, which isn't calculated. Correlations that make electrons heavier are left out."], "structure": {"cell": {"a": 4.28, "c": 20.334}, "sites": [["Au", "3a", 0, 0, 0], ["Sn", "3a", 0, 0, 0.3992], ["Sn", "3a", 0, 0, 0.5976], ["Bi", "3a", 0, 0, 0.8348]], "relaxed_in": "r²SCAN+rVV10", "starting_structure": "a calculated one from the Alexandria database"}, "values": {"plasma_frequency_eV": 7.48, "rms_fermi_velocity_1e5_m_per_s": 10.3, "resistivity_times_mean_free_path_1e-16_ohm_m2": 9.74, "lowest_plasma_frequency_eV": 6.36, "highest_plasma_frequency_eV": 9.33, "resistivity_times_mean_free_path_along_best_axis_1e-16_ohm_m2": 6.38, "resistivity_times_mean_free_path_along_worst_axis_1e-16_ohm_m2": 13.2}, "ground_state": {"method": "r²SCAN+rVV10", "program": "dft", "energy_above_hull_meV_per_atom": 103, "magnetic_order": "none"}, "notes_on_the_results": {"notes": ["The plasma frequency is 6.36 eV in the ab plane and 9.33 along c, with a root mean square of 7.48. On their own k-mesh, these sums have 0.54 states per eV and atom at the Fermi level.", "The resistivity times λ is 13.2 × 10⁻¹⁶ Ω m² in the ab plane and 6.38 along c, with a harmonic mean of 9.74."]}, "run_times": {"this_property": ["r²SCAN+rVV10 single point with band energies, 2 runs (4 atoms, 500 k-points): 23 s (bands at 98 k-points) and 27 s (bands at 213 k-points) on 4 vCPUs (Intel Xeon).", "r²SCAN+rVV10 single point with band energies, 5 runs (4 atoms, 500 k-points): from 9 s (bands at 320 k-points) to 39 s (bands at 1,513 k-points) on 16 vCPUs (Intel Xeon), summing to 87 s.", "BoltzTraP2, band interpolation and Boltzmann transport, 4 runs (4 atoms, 5 bands): from 8 s (512 irreducible k-points) to 19 s (1,513 irreducible k-points) on 4 vCPUs (AMD EPYC), summing to 48 s.", "Together these used 30 vCPU-minutes."]}}